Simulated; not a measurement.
{"material": "amorphous SiO₂/largely crystalline HfO₂ with an oxide layer of 75% Zr and 25% Hg", "family": "dipole layers between amorphous silica and largely crystalline hafnia", "design": {"dopant": "Zr", "codopant": "Hg", "share": 25}, "added_cations_1e14_per_cm2": {"Hg": 1.81, "Zr": 5.44}, "method": "Learned potentials made this structure. NEP89 quenched the two films, and PET-MAD relaxed them, and then, with every mass set to 25 u, melted the middle of the stack at 5000 K, held it at 3200 K for 4.5 ps, cooled it to 1400 K in 9 ps and then to 100 K, and relaxed it. r²SCAN at 500 eV (PAW, Γ point, dipole correction) then relaxed it for up to 12 steps, towards 0.12 eV/Å. Atoms tagged 0 stayed where the potentials put them, and those tagged 2 moved as one body. The undoped stacks' and crystalline oxides' values were calculated beforehand in the DFT code, with the same PAW files. A threshold shift is the vacuum step of a blank, which is the same stack with a layer of HfO₂, less this stack's.", "check_against_measurements": "This method missed its check: for six elements, differences between mean shifts were 0.32 V off, where 0.25 was allowed and predicting no change gives 0.44. That supports a large change's direction, and not its size. The other quantities are unchecked. No measured shift was compared for Hg. No measured shift was compared for Zr.", "limits": "There is no silicon channel, gate metal or fixed charge, and the layer was put at the interface by hand. The potentials have no explicit long-range electrostatics. PET-MAD's energies favour large dipoles more than r²SCAN's do, so it probably exaggerates differences between layers. The slab's free faces can set its gap. The melt's height is fixed by an assumed volume for each oxide, which the added thickness mostly repeats.", "note": "This is one small glass. Its step scatters from glass to glass by 0.6 to 1.2 V, depending on the layer, so only the mean of many is a prediction. A state's shares are as the DFT code divides it among the atoms, and another division would give other shares.", "zero_of_the_shifts": "The blank only adds HfO₂ to HfO₂, which should shift nothing, yet its vacuum step lies 0.26 ± 0.05 V from that of the stack with no layer, for an unknown cause. So the zero of these shifts is unsure by about that much, and those from the blank were mostly more negative than the measured ones.", "threshold_shift_of_all_cells_V": {"mean": -0.465, "standard_error": 0.078, "cells": 104, "mean_from_the_stack_with_no_layer": -0.166}, "r2SCAN": {"vacuum_step_hafnia_less_silica_eV": -1.258, "slab_gap_eV": 3.178, "highest_filled_state_shares": {"O": 0.94, "Si": 0.0, "Hf": 0.04, "Hg": 0.01, "Zr": 0.01}, "lowest_empty_state_shares": {"O": 0.39, "Si": 0.02, "Hf": 0.03, "Hg": 0.54, "Zr": 0.03}, "threshold_shift_V": -0.387, "largest_force_left_eV_per_angstrom": 1.714, "dopants": {"Hg": {"effective_coordination_number": 1.03, "oxygen_bond_angstrom": 2.113, "share_of_its_oxygens_on_Si": 0.5, "share_of_its_oxygens_on_Hf": 0.5}, "Zr": {"effective_coordination_number": 5.15, "oxygen_bond_angstrom": 2.062, "share_of_its_oxygens_on_Si": 0.1, "share_of_its_oxygens_on_Hf": 0.83}}, "Si_O_Si_bridges": 45, "oxygens_on_one_Si": 6, "O_O_bonds": 1}, "structure_from_the_learned_potentials": {"cell_angstrom": [10.5, 10.5, 29.0], "elements": "O O O O O O Si Si Si O O O Si O Si Si Si Si O O O O O Si O O O Si O O Si O O O Si O O O Si O O Si O O O O O Si Si O Si O O O O O Si O O Si O Si O Si Si Si O O Si O O O O Hf Hf O Hf Hf O O Hf O O O Hf O O O O O O O Hf O Hf O O O O O Hf Hf O O O Hf Hf Hf O Hf O Hf O O O Hf O Hf O O O O O Hf O O O O O Hf O O Hf O Hf O O O Hf O O Hf Hf O O O O O O O Hg O Zr Zr Hg Zr O O Zr O O Zr O Zr O O", "tags": "1100110000001101000110000111010110110110110000010000101110000101010101111222211212222121212221212122212221121111211212122121111222121111111122121111111111111111111111", "positions_angstrom": [[0.126, 5.921, 12.263], [3.107, 5.474, 10.428], [2.245, 6.961, 5.834], [9.739, 0.756, 5.048], [0.606, 1.369, 10.874], [7.337, 10.021, 9.746], [4.377, 3.445, 6.616], [8.325, 4.834, 6.396], [2.793, 5.748, 6.762], [3.972, 4.904, 5.983], [1.731, 2.239, 8.686], [9.006, 8.667, 5.375], [5.117, 0.32, 11.954], [4.216, 9.629, 12.502], [6.05, 4.673, 8.624], [7.946, 0.249, 11.08], [5.438, 9.182, 6.452], [8.047, 7.608, 6.172], [8.058, 1.578, 6.818], [2.764, 2.912, 10.944], [4.213, 7.907, 10.284], [2.16, 9.079, 7.585], [0.265, 2.458, 6.624], [9.608, 6.411, 8.407], [4.755, 3.789, 8.176], [6.867, 3.882, 9.808], [2.596, 7.522, 12.537], [0.447, 10.283, 11.127], [3.973, 8.956, 5.776], [8.759, 4.25, 11.611], [6.451, 1.424, 6.696], [8.157, 1.806, 10.728], [4.758, 4.252, 11.979], [10.213, 9.863, 7.255], [10.027, 5.07, 11.077], [0.478, 3.981, 10.311], [1.187, 9.284, 5.177], [5.548, 6.032, 9.28], [5.28, 3.126, 13.027], [9.506, 5.06, 7.508], [9.431, 6.094, 9.95], [3.194, 4.341, 11.584], [5.422, 9.258, 8.095], [1.712, 4.614, 7.234], [3.032, 2.526, 6.502], [6.487, 8.022, 6.046], [5.645, 2.652, 5.984], [3.984, 6.519, 9.548], [9.346, 2.083, 5.958], [3.34, 6.514, 8.075], [2.411, 8.58, 6.049], [6.914, 4.845, 7.243], [6.751, 0.067, 12.211], [8.411, 7.38, 7.781], [0.632, 9.48, 9.728], [9.349, 10.072, 11.556], [1.367, 2.624, 10.218], [0.404, 7.352, 8.178], [8.251, 6.157, 5.459], [1.647, 2.975, 7.256], [6.047, 0.08, 5.892], [2.766, 9.061, 12.997], [5.942, 1.275, 8.229], [7.593, 3.274, 11.142], [10.173, 9.781, 5.634], [5.875, 10.426, 9.115], [8.738, 3.546, 5.474], [4.918, 0.326, 10.344], [0.667, 8.96, 8.198], [6.827, 3.04, 12.555], [2.864, 9.058, 14.581], [4.661, 1.664, 12.682], [0.141, 9.348, 18.534], [2.046, 4.42, 22.42], [9.044, 4.414, 22.426], [0.295, 0.278, 22.128], [0.3, 7.003, 23.522], [0.178, 2.968, 19.831], [5.499, 6.893, 20.125], [7.298, 5.529, 22.141], [3.512, 7.997, 16.205], [7.298, 0.28, 22.135], [5.549, 5.859, 23.952], [0.279, 3.0, 21.937], [3.796, 1.75, 23.521], [2.064, 3.664, 20.218], [2.045, 0.61, 23.938], [5.988, 0.859, 16.596], [5.543, 3.048, 23.906], [3.144, 6.213, 15.241], [2.055, 8.303, 23.884], [3.814, 8.252, 21.933], [0.291, 1.751, 23.52], [10.409, 3.936, 18.05], [3.804, 7.005, 23.521], [6.946, 7.128, 18.103], [9.05, 8.3, 23.898], [5.755, 1.745, 19.617], [2.05, 5.863, 23.944], [2.038, 3.05, 23.887], [5.55, 9.665, 22.417], [3.903, 2.912, 19.687], [9.046, 0.605, 23.946], [3.799, 0.28, 22.126], [5.554, 8.301, 23.896], [7.202, 8.191, 19.847], [9.138, 5.532, 18.339], [5.549, 4.414, 22.429], [0.503, 1.416, 18.571], [3.718, 7.973, 19.764], [5.511, 4.188, 20.265], [9.138, 0.187, 18.842], [5.541, 0.605, 23.944], [8.957, 6.924, 19.858], [5.44, 9.44, 20.249], [7.294, 1.751, 23.528], [8.945, 9.4, 20.398], [9.045, 9.664, 22.419], [1.706, 8.69, 16.849], [9.053, 5.858, 23.95], [3.804, 3.001, 21.94], [3.925, 6.801, 18.005], [3.802, 5.527, 22.136], [3.868, 4.452, 15.914], [9.12, 4.261, 20.292], [5.686, 5.531, 16.336], [4.161, 3.965, 17.953], [9.037, 3.048, 23.904], [7.292, 2.998, 21.943], [2.048, 9.669, 22.413], [2.107, 9.425, 20.182], [0.296, 5.526, 22.135], [6.913, 7.12, 16.142], [0.233, 6.812, 18.048], [0.422, 7.835, 19.85], [7.263, 9.775, 18.525], [8.823, 6.308, 16.518], [1.727, 0.936, 16.402], [5.383, 0.196, 18.358], [7.33, 4.458, 18.386], [0.294, 8.251, 21.936], [7.302, 7.005, 23.528], [1.953, 10.36, 18.044], [7.304, 8.249, 21.938], [2.104, 6.846, 20.135], [9.412, 2.288, 15.5], [8.101, 1.823, 17.963], [3.865, 9.334, 18.014], [9.224, 10.167, 16.715], [1.493, 9.853, 12.279], [7.719, 7.931, 13.216], [2.005, 3.751, 15.873], [5.5, 5.556, 18.546], [7.406, 2.925, 19.721], [5.922, 7.631, 11.447], [0.613, 2.533, 16.529], [4.935, 3.489, 14.54], [5.427, 8.358, 15.826], [10.189, 8.063, 16.447], [9.04, 1.688, 20.254], [0.414, 7.288, 14.851], [7.964, 1.057, 16.146], [3.436, 1.218, 18.772], [1.592, 6.27, 13.635], [2.39, 4.547, 12.944], [8.281, 8.392, 15.156]]}, "structure_after_r2SCAN": {"cell_angstrom": [10.5, 10.5, 29.0], "elements": "O O O O O O Si Si Si O O O Si O Si Si Si Si O O O O O Si O O O Si O O Si O O O Si O O O Si O O Si O O O O O Si Si O Si O O O O O Si O O Si O Si O Si Si Si O O Si O O O O Hf Hf O Hf Hf O O Hf O O O Hf O O O O O O O Hf O Hf O O O O O Hf Hf O O O Hf Hf Hf O Hf O Hf O O O Hf O Hf O O O O O Hf O O O O O Hf O O Hf O Hf O O O Hf O O Hf Hf O O O O O O O Hg O Zr Zr Hg Zr O O Zr O O Zr O Zr O O", "tags": "1100110000001101000110000111010110110110110000010000101110000101010101111222211212222121212221212122212221121111211212122121111222121111111122121111111111111111111111", "positions_angstrom": [[0.28, 5.722, 12.241], [3.134, 5.408, 10.328], [2.245, 6.961, 5.834], [9.739, 0.756, 5.048], [0.468, 1.412, 10.811], [7.236, 9.982, 9.78], [4.377, 3.445, 6.616], [8.325, 4.834, 6.396], [2.793, 5.748, 6.762], [3.972, 4.904, 5.983], [1.731, 2.239, 8.686], [9.006, 8.667, 5.375], [5.017, 0.361, 12.008], [3.997, 9.778, 12.652], [6.05, 4.673, 8.624], [7.808, 0.258, 11.086], [5.438, 9.182, 6.452], [8.047, 7.608, 6.172], [8.058, 1.578, 6.818], [2.6, 2.949, 11.071], [4.136, 7.884, 10.374], [2.16, 9.079, 7.585], [0.265, 2.458, 6.624], [9.608, 6.411, 8.407], [4.755, 3.789, 8.176], [6.887, 3.938, 9.825], [2.524, 7.663, 12.731], [0.285, 10.338, 11.067], [3.973, 8.956, 5.776], [8.805, 4.203, 11.567], [6.451, 1.424, 6.696], [8.034, 1.793, 10.66], [4.909, 4.075, 11.665], [10.213, 9.863, 7.255], [10.055, 5.03, 11.011], [0.425, 3.993, 10.113], [1.187, 9.284, 5.177], [5.551, 6.07, 9.213], [5.357, 3.179, 12.943], [9.506, 5.06, 7.508], [9.455, 6.139, 9.97], [3.326, 4.34, 11.504], [5.422, 9.258, 8.095], [1.712, 4.614, 7.234], [3.032, 2.526, 6.502], [6.487, 8.022, 6.046], [5.645, 2.652, 5.984], [3.987, 6.529, 9.533], [9.346, 2.083, 5.958], [3.34, 6.514, 8.075], [2.411, 8.58, 6.049], [6.914, 4.845, 7.243], [6.642, 0.047, 12.241], [8.411, 7.38, 7.781], [0.573, 9.501, 9.721], [9.222, 10.092, 11.533], [1.302, 2.639, 10.194], [0.404, 7.352, 8.178], [8.251, 6.157, 5.459], [1.647, 2.975, 7.256], [6.047, 0.08, 5.892], [2.524, 9.189, 12.998], [5.942, 1.275, 8.229], [7.59, 3.274, 11.143], [10.173, 9.781, 5.634], [5.808, 10.434, 9.121], [8.738, 3.546, 5.474], [4.84, 0.328, 10.377], [0.667, 8.96, 8.198], [6.949, 2.997, 12.652], [2.592, 9.67, 14.608], [4.658, 1.727, 12.754], [0.326, 9.831, 17.708], [2.037, 4.966, 22.031], [9.034, 4.96, 22.038], [0.286, 0.825, 21.74], [0.291, 7.55, 23.133], [0.169, 3.46, 19.482], [5.531, 7.437, 19.768], [7.289, 6.075, 21.753], [3.725, 8.343, 16.034], [7.289, 0.826, 21.747], [5.54, 6.406, 23.564], [0.27, 3.546, 21.549], [3.787, 2.297, 23.132], [2.05, 4.215, 19.835], [2.036, 1.157, 23.55], [5.878, 1.278, 16.238], [5.534, 3.594, 23.517], [3.231, 6.639, 15.081], [2.046, 8.85, 23.496], [3.805, 8.799, 21.544], [0.282, 2.298, 23.132], [10.466, 4.458, 17.716], [3.796, 7.552, 23.132], [6.878, 7.725, 17.639], [9.041, 8.847, 23.51], [5.731, 2.302, 19.249], [2.042, 6.41, 23.556], [2.029, 3.596, 23.499], [5.541, 10.211, 22.028], [3.882, 3.446, 19.366], [9.037, 1.152, 23.557], [3.79, 0.826, 21.738], [5.546, 8.848, 23.507], [7.22, 8.728, 19.445], [9.196, 6.016, 18.021], [5.54, 4.961, 22.04], [0.526, 1.923, 18.173], [3.657, 8.53, 19.464], [5.489, 4.724, 19.892], [9.15, 0.748, 18.302], [5.532, 1.151, 23.555], [8.936, 7.487, 19.411], [5.381, 9.989, 19.827], [7.285, 2.298, 23.14], [9.179, 9.953, 19.885], [9.036, 10.211, 22.03], [1.688, 9.432, 15.84], [9.044, 6.404, 23.561], [3.795, 3.547, 21.551], [3.906, 7.315, 17.743], [3.793, 6.074, 21.748], [3.95, 4.782, 15.639], [9.125, 4.786, 19.894], [5.614, 5.918, 15.984], [4.122, 4.469, 17.64], [9.028, 3.595, 23.515], [7.283, 3.544, 21.554], [2.039, 10.215, 22.024], [2.045, 10.016, 19.72], [0.287, 6.072, 21.747], [6.911, 7.425, 15.712], [0.241, 7.378, 17.586], [0.434, 8.478, 19.383], [7.284, 10.349, 18.228], [8.739, 6.644, 16.159], [1.815, 1.685, 15.958], [5.373, 0.719, 18.08], [7.324, 5.051, 18.079], [0.285, 8.797, 21.547], [7.293, 7.551, 23.139], [2.021, 11.078, 17.539], [7.295, 8.796, 21.549], [2.044, 7.459, 19.743], [9.361, 3.031, 15.156], [8.031, 2.441, 17.563], [3.766, 9.858, 17.582], [8.998, 10.886, 16.2], [1.286, 9.927, 12.251], [7.953, 7.792, 12.899], [1.826, 4.47, 15.424], [5.52, 6.074, 18.274], [7.387, 3.46, 19.356], [5.859, 7.556, 11.457], [0.519, 3.144, 16.176], [5.062, 3.74, 14.395], [5.46, 8.788, 15.4], [10.032, 8.416, 15.915], [9.017, 2.202, 19.802], [0.414, 7.492, 14.581], [7.759, 1.823, 15.716], [3.428, 1.749, 18.42], [1.602, 6.132, 13.71], [2.865, 4.793, 12.941], [8.287, 8.766, 14.787]]}, "run_times": ["melt and quench of 2 cells with the learned potential PET-MAD, 64 runs (166 atoms): 2,075 to 6,027 s each on 4 vCPUs (AMD EPYC, Intel Xeon).", "r²SCAN relaxation, 120 runs (166 atoms): 161 to 1,134 s each on 16 vCPUs (AMD EPYC, Intel Xeon).", "HSE06 single point, 3 runs (166 atoms): 475 to 554 s each on 16 vCPUs (AMD EPYC)."]}